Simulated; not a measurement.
{"formula": "Sr6PtAu2", "space_group": "Pnnm", "property": "plasma frequency and Fermi velocity", "method": {"name": "r²SCAN", "program": "The DFT code and BoltzTraP2 26.3.1", "known_error": "In our tests on 28 metals, its plasma frequencies missed the measured ones by 13% in the median and were mostly too high, most of all in the magnets Fe and FeSn, at 1.7 and 2.6 times the measured."}, "notes": ["BoltzTraP2 interpolated the bands from 364 irreducible k-points. The sums over the Fermi surface are at 300 K, without spin–orbit coupling. The plasma frequency is Drude's, unscreened. All electrons are taken to have one mean free path λ, which isn't calculated. Correlations that make electrons heavier are left out."], "structure": {"cell": {"a": 7.206, "b": 7.715, "c": 13.197}, "sites": [["Sr", "4g", 0.2272, 0.326, 0], ["Sr", "8h", 0.2386, 0.8371, 0.1606], ["Pt", "2a", 0, 0, 0], ["Au", "4f", 0, 0.5, 0.177]], "relaxed_in": "r²SCAN", "starting_structure": "a calculated one from the Alexandria database"}, "values": {"plasma_frequency_eV": 1.45, "rms_fermi_velocity_1e5_m_per_s": 3.08, "resistivity_times_mean_free_path_1e-16_ohm_m2": 79.1, "lowest_plasma_frequency_eV": 1.29, "highest_plasma_frequency_eV": 1.68, "resistivity_times_mean_free_path_along_best_axis_1e-16_ohm_m2": 59.8, "resistivity_times_mean_free_path_along_worst_axis_1e-16_ohm_m2": 110}, "ground_state": {"method": "r²SCAN", "program": "dft", "energy_above_hull_meV_per_atom": 12, "magnetic_order": "none"}, "notes_on_the_results": {"notes": ["The plasma frequency is 1.68 eV along b, 1.35 along a and 1.29 along c, with a root mean square of 1.45. On their own k-mesh, these sums have 0.34 states per eV and atom at the Fermi level.", "The resistivity times λ is 59.8 × 10⁻¹⁶ Ω m² along b, 82.4 along a and 110 along c, with a harmonic mean of 79.1."]}, "run_times": {"this_property": ["r²SCAN single point with band energies, 7 runs (18 atoms, 64 k-points): from 27 s (bands at 28 k-points) to 2.5 min (bands at 320 k-points) on 16 vCPUs (Intel Xeon), summing to 9.3 min.", "BoltzTraP2, band interpolation and Boltzmann transport, 4 runs (18 atoms): from 2 s (7 bands, 28 irreducible k-points) to 3 s (8 bands, 364 irreducible k-points) on 4 vCPUs (AMD EPYC), summing to 10 s.", "Together these used 2.5 vCPU-hours."]}}